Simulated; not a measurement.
{"material": "amorphous C₉₅H₅ at 3.084 g/cm³", "nominal_atomic_percent": {"C": 95.0, "H": 5.0}, "how_its_cells_were_made": "Learned potentials (NEPs) cooled 6 melts of about 105 atoms (starting temperature 4000 K) at 35 to 560 K/ps, at the stated density. Of several coolings of each, the amorphous one of lowest energy was annealed by the learned potential PET-MAD. The amorphous ones were 5 from NEP89. VASP, in r²SCAN+rVV10 without spin, then relaxed each glass's atoms at 0 K. Springs hindered gas molecules from forming while it was hot. The density is an input. So fast a quench leaves far more dangling bonds than a real film has, and the composition may really crystallise or unmix.", "remarks": ["Some of these results are doubtful; see the notes after them."], "cell": "Number 2 of 5. One cell's values scatter about the glass's.", "atoms_in_the_cell": {"C": 98, "H": 4}, "structure": {"method": "A learned potential's quench, last relaxed in r²SCAN+rVV10 by our DFT code.", "cubic_cell_side_angstrom": 8.6, "positions_angstrom": {"C": [[1.0, 7.18, 7.97], [7.81, 3.28, 1.54], [7.0, 6.97, 5.08], [4.25, 0.36, 2.03], [3.29, 1.09, 5.64], [5.27, 2.83, 5.39], [2.92, 6.88, 3.65], [4.0, 6.63, 2.87], [0.2, 2.31, 8.18], [7.93, 4.64, 3.71], [4.74, 5.48, 3.23], [0.78, 5.68, 1.49], [2.64, 3.19, 3.56], [3.13, 0.79, 2.94], [0.67, 5.02, 3.71], [1.35, 4.94, 2.51], [7.89, 5.8, 1.52], [7.06, 6.97, 3.58], [6.1, 1.65, 7.12], [5.56, 7.1, 5.46], [2.73, 6.02, 4.93], [7.7, 5.78, 5.83], [6.66, 3.0, 7.47], [5.67, 4.63, 1.04], [6.84, 8.1, 2.86], [7.18, 5.68, 2.85], [7.44, 8.18, 7.12], [3.17, 0.29, 8.18], [5.86, 4.96, 2.49], [4.64, 2.07, 7.49], [6.34, 1.74, 5.67], [4.67, 7.06, 0.53], [6.64, 0.53, 0.53], [5.87, 5.49, 7.34], [3.33, 8.3, 5.24], [1.33, 6.85, 6.59], [4.64, 2.17, 0.38], [4.46, 7.53, 1.85], [7.32, 4.48, 0.79], [2.76, 5.23, 0.39], [3.7, 2.19, 3.47], [4.66, 3.35, 6.72], [8.04, 3.31, 7.36], [7.55, 7.02, 0.78], [2.45, 4.1, 2.48], [7.8, 1.88, 3.69], [7.91, 2.07, 5.28], [6.76, 0.52, 7.75], [1.22, 3.88, 5.57], [0.99, 1.34, 7.45], [3.74, 6.69, 7.09], [7.05, 8.09, 1.41], [8.28, 3.45, 5.8], [5.84, 3.94, 4.61], [7.69, 8.08, 5.68], [5.54, 0.82, 4.66], [2.34, 1.12, 1.73], [6.41, 0.84, 3.39], [4.36, 1.82, 4.74], [2.1, 3.7, 6.84], [1.96, 1.79, 5.51], [3.57, 1.1, 0.82], [0.4, 1.21, 3.17], [1.85, 2.94, 4.64], [4.91, 6.14, 6.29], [0.81, 1.44, 1.81], [3.2, 4.23, 1.3], [5.81, 3.99, 7.25], [7.36, 4.48, 5.1], [3.66, 5.36, 7.88], [1.37, 0.19, 1.18], [0.58, 1.2, 5.91], [4.54, 3.45, 1.22], [3.43, 1.34, 7.1], [4.72, 4.84, 4.41], [0.14, 2.41, 0.94], [3.89, 5.21, 5.48], [7.96, 7.07, 7.97], [5.06, 5.65, 0.04], [4.87, 2.71, 2.61], [5.87, 1.52, 0.99], [7.36, 5.78, 7.29], [4.86, 8.16, 5.07], [2.53, 8.32, 3.89], [2.71, 7.06, 6.06], [1.55, 0.06, 8.3], [8.0, 4.62, 8.04], [3.51, 4.31, 6.69], [2.18, 2.21, 6.97], [7.46, 3.19, 2.94], [4.0, 7.69, 8.11], [0.23, 8.59, 5.22], [6.01, 3.59, 3.16], [1.58, 6.06, 0.44], [5.48, 1.37, 2.33], [1.37, 5.25, 4.94], [0.91, 8.56, 3.9], [0.57, 6.03, 5.84]], "H": [[0.55, 7.68, 3.35], [1.15, 7.88, 1.7], [1.65, 4.15, 7.7], [0.41, 4.91, 8.23]]}}, "density": {"method": "It's an input.", "g_per_cm3": 3.08}, "pressure": {"method": "The static pressure at that density, in r²SCAN+rVV10 by our DFT code.", "known_error": "It was within 1.5 GPa of VASP's in 19 films. It depends on the quench, and isn't a prediction of a deposited film's stress.", "caution": "Some of these results are doubtful; see the notes after them.", "gpa": 16.8, "notes_on_the_results": {"caution": ["At this density the quenched network is strongly compressed, so the values below aren't those of a film that is free of stress."]}}, "thermal_conductivity": {"method": "Calculated by the harmonic theory of Allen and Feldman, in r²SCAN+rVV10 without spin, by our plane-wave PAW DFT code. That relaxed the cell's atoms again at its volume, to 0.003 eV/Å, and found its force constants by perturbation theory, at 500 eV and the k-point (¼, ¼, ¼). They were interpolated to 4×4×4 wavevectors. The long-ranged forces of the Born charges are left out in this cell, where the filled and empty levels at that k-point, which may be a defect's, lie within 0.5 eV, and the levels there are smeared by 0.05 eV. A mode's diffusivity sums its couplings to the others by the heat flux, and we gave that sum's delta function a Gaussian's standard deviation of 3.1 meV, which is four spacings of the lower half of the modes. The modes have Bose–Einstein statistics, and the structure is frozen at every temperature. Anharmonicity, the long free paths of sound waves, any electrons' heat and a film's interfaces are left out.", "known_error": "It failed its check, and can read far too low. For 17 films of silicon nitride, silicon and carbon at room temperature, it gave a median 0.7 of the measured value, and 0.4 to 1.0 for eight in ten. It told them apart no better than one constant does. Hydrogenated silicon came out at a third of the measured value, and a bulk diamond-like carbon at under a tenth. Three carbon films read 0.8 to 1.5 at room temperature, and 0.4 to 0.9 at 100 K.", "cautions": ["Some of these results are doubtful; see the notes after them."], "at_300_k_w_per_m_k": 2.34, "along_x_y_and_z_at_300_k_w_per_m_k": [2.06, 2.2, 2.77], "by_temperature_w_per_m_k": {"100 K": 0.47, "150 K": 0.947, "200 K": 1.45, "250 K": 1.93, "300 K": 2.34, "400 K": 2.99, "500 K": 3.42, "600 K": 3.72}, "notes_on_the_results": {"cautions": ["In this cell, halving or doubling the Gaussian changes the value at 300 K by 16%.", "In this cell, halving or doubling the Gaussian changes the value at 100 K by 49%."]}}, "notes_on_the_results": {"remarks": ["1 of the 6 melts ended with crystallites or stacked layers, and is left out."]}, "run_times": ["r²SCAN+rVV10 relaxation, perturbation theory and Allen–Feldman sums in our DFT code (102 atoms): 544 s on 16 vCPUs (AMD EPYC)."]}